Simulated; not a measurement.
{"formula": "Ca8AsP3Br4", "space_group": "R-3m", "property": "effective masses", "method": {"name": "r²SCAN+rVV10 without spin–orbit coupling or phonons, as the bare bands' conductivity masses, averaged over each edge's carriers at 300 K", "program": "The DFT code and BoltzTraP2 26.3.1", "known_error": "In our tests against HSE06 with spin–orbit coupling, r²SCAN's mean masses were 8% off for the electrons of 12 semiconductors and 13% off for the holes of nine, which were mostly too light."}, "notes": ["A carrier's mass is the harmonic mean over directions.", "The distance to the next band is the least at one k-point, among the states within 0.1 eV of the edge.", "Spin–orbit coupling splits a degenerate valence top, and can make the holes' density-of-states mass lighter.", "The calculated cell is nearly 4 copies of a smaller one. That folds the bands, so the next band can be the same one, brought from another wavevector.", "The remaining notes are on the crystal's structure and ground state.", "The gap in r²SCAN+rVV10 is typically 20 to 30% too narrow, by our tests."], "values": {"electron_mass_mₑ": 0.52, "electron_masses_by_direction_mₑ": {"in the ab plane": 0.5, "along c": 0.55}, "electron_density_of_states_mass_mₑ": 0.89, "effective_density_of_conduction_states_at_300_K_per_cm3": 2.1e+19, "distance_to_the_next_conduction_band_eV": 0.01, "hole_mass_mₑ": 2.0, "hole_masses_by_direction_mₑ": {"in the ab plane": 1.6, "along c": 3.5}, "hole_density_of_states_mass_mₑ": 2.9, "effective_density_of_valence_states_at_300_K_per_cm3": 1.3e+20, "distance_to_the_next_valence_band_eV": 0.0}, "structure": {"cell": {"a": 8.455, "c": 20.892}, "sites": [["Ca", "6c", 0, 0, 0.2648], ["Ca", "18h", 0.1648, 0.8352, 0.5977], ["As", "3a", 0, 0, 0], ["P", "9e", 0.5, 0, 0], ["Br", "3b", 0, 0, 0.5], ["Br", "9d", 0.5, 0, 0.5]], "relaxed_in": "r²SCAN+rVV10", "starting_structure": "a calculated one from the Alexandria database"}, "ground_state": {"method": "r²SCAN+rVV10", "program": "dft", "energy_above_hull_meV_per_atom": 4, "magnetic_order": "none"}, "notes_on_the_results": {"notes": ["Two bands meet at the valence top, to within 5 meV."]}, "run_times": {"this_property": ["r²SCAN+rVV10 single point with band energies, 6 runs (16 atoms, 3×3×3 k-mesh): from 8 s (bands at 19 k-points) to 34 s (bands at 320 k-points) on 16 vCPUs, summing to 2.1 min.", "BoltzTraP2, band interpolation and Boltzmann transport (16 atoms, 9 bands, 538 irreducible k-points): 14 s on 4 vCPUs (Intel Xeon).", "Together these used 35 vCPU-minutes."]}}